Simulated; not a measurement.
{"formula": "Ag2SnTeS2", "space_group": "Imm2", "property": "second-order optical susceptibility", "method": {"name": "r²SCAN perturbation theory to third order, for the electrons at low frequency with the ions held, on the structure from r²SCAN+rVV10", "program": "The DFT code, with our own scripts for the figures over directions", "known_error": "The error of these figures isn't known, since our tests against measurement counted no such run."}, "notes": ["The response has local fields but no excitons, and keeps r²SCAN's own gap, which is about 0.4 eV on its k-mesh, though a mesh can miss the band edges.", "Where a cation has a lone pair, as Pb, Bi and Sn can, r²SCAN can greatly overstate the polar distortion, as it did in PbTiO₃ and Sn₂P₂S₆.", "The values leave out spin–orbit coupling.", "The remaining notes are on the crystal's structure and ground state.", "r²SCAN+rVV10 puts Cu's and Ag's filled d levels too high, so such a compound's gap is typically 0.6 to 1.1 eV too narrow, and can close."], "caution": "Some of these results are doubtful; see the notes after them.", "structure": {"cell": {"a": 4.295, "b": 12.346, "c": 6.053}, "sites": [["Ag", "4d", 0, 0.3155, 0], ["Sn", "2a", 0, 0, 0.0825], ["Te", "2b", 0, 0.5, 0.284], ["S", "4d", 0, 0.1661, 0.286]], "relaxed_in": "r²SCAN+rVV10", "starting_structure": "a calculated one, made by putting other elements into a structure from the Materials Project or the Crystallography Open Database and relaxing it with the learned potential PET-OMat"}, "values": {"powder_d_pm_per_V": null, "largest_d_with_pump_and_harmonic_polarised_alike_pm_per_V": null}, "ground_state": {"method": "r²SCAN+rVV10", "program": "dft", "energy_above_hull_meV_per_atom": 67, "magnetic_order": "none"}, "notes_on_the_results": {"notes": ["This run failed a check, so its figures are only in these notes, as calculated, and aren't given as values. In r²SCAN+rVV10 the least direct gap is only 0.34 eV, under our limit of 0.7 eV, below which a response of third order depends strongly on the gap, and may not be converged.", "d = χ⁽²⁾/2 in pm/V, with x, y and z along a, b and c: d₃₂ = +106, d₃₁ = −100, d₃₃ = −56.8, and symmetry gives the rest.", "Kurtz and Perry's root mean square over orientations, as for a powder, is 90.1 pm/V. With the pump and its harmonic polarised alike, d reaches 129 pm/V, at θ = 50° from z and φ = 0° from x.", "The electrons' refractive index at low frequency is 3.180 for light polarised along a, 2.896 along b and 3.032 along c. Miller's ratio, the powder's d over the cube of the mean susceptibility of 8.23, is 0.162 pm/V. The run bounds its own numerical error at 1.04 pm/V in an entry of d."]}, "run_times": {"this_property": ["r²SCAN DFPT Raman tensors and χ⁽²⁾ with their ground state (6 atoms, 72 k-points, 576-point k-mesh for the density and further k-points of its own for the field's response): 5.3 min on 16 vCPUs (AMD EPYC)."]}}